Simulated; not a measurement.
{"formula": "La5Ni2Sn", "space_group": "I4/mcm", "property": "magnetic moments under pressure", "method": {"name": "r²SCAN, from cells of slightly less and more volume with the shape and atoms relaxed, at 0 K", "program": "dft", "known_error": "In our tests of r²SCAN on three strongly magnetic metals, the net moment's fall with pressure was within 12% of the measured one in two of them, but three times too small in YFe₂, and in 29 crystals whose d ln m/d ln V was 1 or more, another meta-GGA found no magnetic order in half, and typically differed by a factor of two in the rest."}, "notes": ["The values leave out spin–orbit coupling."], "caution": "The crystal's structure or ground state is in some doubt; see the notes after the results.", "structure": {"cell": {"a": 8.12, "c": 13.801}, "sites": [["La", "4c", 0, 0, 0], ["La", "16l", 0.1567, 0.6567, 0.1359], ["Ni", "8h", 0.3745, 0.8745, 0], ["Sn", "4a", 0, 0, 0.25]], "relaxed_in": "r²SCAN", "starting_structure": "a calculated one from the Alexandria database"}, "values": {"log_moment_slope_with_log_volume": 3.82, "hydrostatic_bulk_modulus_GPa": 47.7}, "ground_state": {"method": "r²SCAN", "program": "dft", "energy_above_hull_meV_per_atom": 30, "magnetic_order": "ferromagnetic", "kind_of_order_is_decided_in_this_method": false}, "notes_on_the_results": {"notes": ["With 2% less and more volume (steps of 0.02 in ln V), and the shape and atoms relaxed, in the same magnetic order, the pressure changes by +0.99 and −0.92 GPa, which is a bulk modulus of 47.7 GPa. Each 1% of volume changes a by 0.30% and c by 0.40%.", "The integral of the spin density's size, which is 0.16 μB per atom, changes by −9.03% when squeezed and by +6.25% when stretched, so d ln m/d ln V is 3.82. The net moment changes by −0.071 and +0.060 μB per formula unit.", "The remaining notes are on the crystal's structure and ground state.", "The magnetic order is undecided, since the lowest states are too close to rank with confidence. DFT often gives a metal weak moments that the real one lacks, so this one's may not be real."]}, "run_times": {"this_property": ["r²SCAN relaxation in a fixed cell, 5 runs (16 atoms, 200 k-points, spin-polarised): from 1.8 min (2 steps) to 2.6 min (3 steps) on 16 vCPUs (Intel Xeon), summing to 12 min."]}}